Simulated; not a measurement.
{"formula": "Ca2PtSb", "space_group": "P2_1/m", "property": "Mössbauer parameters", "of": {"nucleus": "121Sb"}, "method": {"name": "r²SCAN+rVV10", "program": "dft", "known_error": "In our tests its isomer shifts missed 16 measured ones by 0.5 mm/s on average, and its quadrupole couplings missed 83 measured ones of various elements, three of them Sb's, by 10% in the median."}, "notes": ["The parameters are for atoms at rest. Velocities are for the γ ray of 37.13 keV. The coupling is eQVzz, for the ground level's tabulated quadrupole moment Q of −543 mb (Stone, IAEA, INDC(NDS)-0833, 2021).", "The isomer shift is against InSb, from the density at the nucleus by a straight line that is fitted to the measured shifts of 16 sites. In our tests that line put InSb itself at +0.47 mm/s, and not at zero. How well it ranks similar crystals hasn't been tested.", "Spin–orbit coupling is left out, which can move the gradients at and beside Pt and Sb. In our tests it moved some heavy elements' by next to nothing, and Bi's in Bi₂Se₃ by over half."], "values": {"sites": {"Sb": {"isomer_shift_mm_per_s": 1.34, "quadrupole_coupling_mm_per_s": 5.07, "Vzz_1e21_V_per_m2": -11.6, "asymmetry": 0.21, "Vzz_axis": "at 87° to its shortest bond (to Pt)"}}}, "structure": {"cell": {"a": 5.938, "b": 4.486, "c": 8.219, "beta": 108.75}, "sites": [["Ca", "2e", 0.1788, 0.25, 0.4128], ["Ca", "2e", 0.7377, 0.25, 0.9382], ["Pt", "2e", 0.1661, 0.25, 0.7858], ["Sb", "2e", 0.6282, 0.25, 0.2916]], "relaxed_in": "r²SCAN+rVV10", "starting_structure": "a calculated one from the Alexandria database"}, "ground_state": {"method": "r²SCAN+rVV10", "program": "dft", "energy_above_hull_meV_per_atom": 150, "magnetic_order": "none"}, "notes_on_the_results": {"notes": ["By Löwdin's projections, Sb's valence shell holds 1.57 s and 3.99 p electrons, of which the p orbital along the axis of Vzz holds 1.42 electrons, and the two across it 1.29 each on average. These counts move charge from anions to cations, so they compare only between sites with like neighbours, and to about 0.03 electron. In our tests an imbalance of under 0.2 electron followed the gradient poorly. In a few test crystals an s electron was worth about −19 mm/s of shift, and a p electron +1."]}, "run_times": {"this_property": ["r²SCAN+rVV10 single point with electric field gradients, 2 runs (8 atoms): 15 s (880 k-points) and 49 s (1,960 k-points) on 16 vCPUs.", "r²SCAN+rVV10 single point (8 atoms, 420 k-points): 12 s on 16 vCPUs (AMD EPYC).", "Together these used 20 vCPU-minutes."]}}